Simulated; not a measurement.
{"property": "migration barrier, by several methods", "host": "In2O3", "host_structure": "bixbyite", "defect": "interstitial Cu", "charge": 2, "unpaired_electrons": 1, "definition": "The highest point of the lowest path that was found on which the guest can travel without end in at least one direction, counted from the defect's lowest form (a form is a relaxed local minimum), at a fixed charge and spin. As for diffusion in equilibrium, the path needn't pass through that form, though a guest that starts there has to get out of it first. The guest may take a host atom's site while that atom stays beside it (within 3.3 Å for the lowest form, unless the path has a lower one, and about 4.7 Å on the way, or 0.3 Å more in the larger cell). It leaves out the energy to form the defect, and any trapping at others. That path is r²SCAN's, for travel in all three dimensions. A rough first look in r²SCAN tried the charges +2, +1 and 0, and set aside 0, for which it had no lowest form that held its carriers. This one was taken as the lowest of the rest over part of the gap. It needn't be the stable one at a given Fermi level.", "in_every_method": "The structures are r²SCAN's, in fixed supercells on the host's r²SCAN lattice, and the other methods' values are at those. A method shares the doubts of those that it builds on. There is no zero-point, thermal or spin–orbit term, and the two functionals have no added dispersion term. The number of unpaired electrons is held. A charged cell has a uniform background, and no correction, which would nearly cancel in a barrier.", "check_against_measurements": "The only measured barriers of interstitials in oxides were of H, Li and He in TiO₂, SnO₂ and In₂O₃. The methods agreed far better with each other than with those. The search can miss a lower form or path, which no later method would mend, and a measured barrier can include trapping or be along a harder direction.", "methods": [{"method": "r²SCAN", "program": "dft", "how": "Plane-wave PAW DFT, on the host's r²SCAN lattice, with the supercell fixed and all atoms free. Forms were relaxed from many starts and joined by climbing-image elastic bands, in r²SCAN at 420 eV, in 80 sites with one mean-value k-point. The search then went on from its low forms and hops in 320 sites with one mean-value k-point. In all it took 126 relaxations and 68 bands in r²SCAN. r²SCAN's barrier is from single points on the deciding structures, at 520 eV with 2×2×2 k-points. Those runs were made earlier, and aren't among the times below.", "known_error": "It missed 5 measured barriers in oxides by 0.42 eV on average (at worst 1.16 too low).", "barrier_eV": 0.34}, {"method": "HSE06", "program": "dft", "how": "r²SCAN's value, plus the change from r²SCAN to HSE06 in self-consistent single points, in 80 sites at 520 eV with one mean-value k-point.", "known_error": "It missed 5 measured barriers in oxides by 0.44 eV on average (at worst 1.17 too low).", "barrier_eV": 0.27}, {"method": "RPA+ on r²SCAN's orbitals", "program": "dft", "how": "r²SCAN's value, plus the change from r²SCAN to exact exchange with random-phase correlation and a local short-range correction, evaluated once on r²SCAN's orbitals. That is for the whole cell of 80 sites at 500 eV, without the cores' correlation, at the one k-point (½, ½, 0).", "known_error": "It missed 5 measured barriers in oxides by 0.47 eV on average (at worst 1.16 too low). Another k-point moved its change by up to 0.24 eV in a test with a small gap, and by 0.03 or less in four others.", "barrier_eV": 0.4, "each_run_with_its_scf": ["30.0 minutes on 32 vCPUs, with 29 GiB", "32.7 minutes on 32 vCPUs, with 28 GiB"]}, {"method": "RPA+ on HSE06's orbitals", "program": "dft", "how": "HSE06's value, plus the change from HSE06 to exact exchange with random-phase correlation and a local short-range correction, evaluated once on HSE06's orbitals. That is for the whole cell of 80 sites at 500 eV, without the cores' correlation, at the one k-point (½, ½, 0).", "known_error": "It missed 5 measured barriers in oxides by 0.47 eV on average (at worst 1.16 too low). Other k-points moved its change by up to 0.05 eV in five hops in Si and Ge.", "barrier_eV": 0.36, "each_run_with_its_scf": ["40.5 minutes on 32 vCPUs, with 38 GiB", "37.6 minutes on 32 vCPUs, with 38 GiB"]}, {"method": "CCSD(T) embedded in RPA+", "program": "dft", "how": "The value in RPA+ on HSE06's orbitals, plus the change when coupled cluster with singles, doubles and perturbative triples replaces it for a region around the defect, in the same cell and at the same k-point. It keeps about 8 to 11 virtual natural orbitals for each occupied one, with an MP2 correction for more. The rest of the crystal stays in RPA+.", "known_error": "It missed 5 measured barriers in oxides by 0.46 eV on average (at worst 1.13 too low). A larger region or more virtual orbitals moved it by up to 0.03 eV in five simple closed-shell hops.", "why_null": "It wasn't run, since a region of whole shells, with all the nearest neighbours of the atoms that change, would have over about 33 occupied orbitals, the limit that was set for these machines' memory.", "barrier_eV": null}], "structures": {"about": "r²SCAN's places in the smaller cell, in Å, of the atoms near the change, at the minimum and then at the saddle, where like atoms are paired by nearness. The saddle needn't lie beside the minimum, so the arrows needn't show a single hop, and an atom's periodic image may be nearer to the guest than the place that is shown.", "unit_cell_ang": [[10.157, 0.0, 0.0], [0.0, 10.157, 0.0], [0.0, 0.0, 10.157]], "supercell_ang": [[0.0, 10.157, 0.0], [10.157, 0.0, 0.0], [0.0, 0.0, -10.157]], "atoms": ["Cu 0.00 0.00 0.00 → 1.08 -1.25 -1.12", "O 0.06 -2.04 0.14 → 0.12 -2.11 0.24", "O 2.06 -0.14 0.11 → 2.21 -0.27 0.04", "O -2.02 0.17 0.13 → -2.31 0.20 0.22", "O 0.03 0.26 -2.15 → 0.05 0.29 -2.16", "O 2.43 -2.53 -2.16 → 2.45 -2.53 -2.15", "O -0.30 -2.53 -2.67 → -0.22 -2.40 -2.49", "O -0.31 0.21 2.42 → -0.34 0.21 2.46", "O 0.06 2.45 -0.22 → 0.03 2.54 -0.23", "In 1.26 -1.12 -3.40 → 1.31 -1.07 -3.62", "In -1.55 -1.39 -1.48 → -1.52 -1.15 -1.24", "In 1.33 -1.24 1.85 → 1.23 -1.14 1.82", "In 0.92 -3.70 -1.21 → 0.94 -3.87 -1.23", "In 1.66 1.55 -1.34 → 1.58 1.53 -1.27", "In -1.35 1.84 1.44 → -1.31 1.74 1.34", "O 2.84 0.24 -2.62 → 2.81 0.22 -2.64", "In 3.77 -1.12 -1.21 → 3.91 -1.10 -1.26"]}, "run_times": ["r²SCAN single point, in the DFT code, 2 runs (81 atoms): 15 to 19 s each on 16 vCPUs (AMD EPYC).", "HSE06 single point, in the DFT code, 2 runs (81 atoms): 191 to 209 s each on 16 vCPUs (AMD EPYC, Intel Xeon).", "RPA+ single point on r²SCAN's orbitals, in the DFT code, 2 runs (81 atoms): 1,799 to 1,964 s each on 32 vCPUs (AMD EPYC).", "RPA+ single point on HSE06's orbitals, in the DFT code, 2 runs (81 atoms): 2,258 to 2,433 s each on 32 vCPUs (AMD EPYC)."]}